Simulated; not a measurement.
{"formula": "NaBaSbSe3", "space_group": "P2_1/c", "property": "Bader charges", "method": {"name": "r²SCAN+rVV10, with Bader's analysis of the density", "program": "our DFT code", "known_error": "In our tests on over 100 crystals, our DFT code's and VASP's mean charges of an element differed by 0.01 e in the median, and by about 0.3 e at most, in perchlorates, where our DFT code's match a calculation with all the electrons."}, "notes": ["A Bader charge is not an oxidation state: in a salt it's usually smaller, and in an alloy it also counts how the atoms share the space.", "Our own script averages the atoms' charges, and gives any maximum of the density on a bond between two like atoms of a non-metal or metalloid to those atoms.", "The values leave out spin–orbit coupling.", "The remaining notes are on the crystal's structure and ground state.", "The gap in r²SCAN+rVV10 is typically 20 to 30% too narrow, by our tests."], "structure": {"cell": {"a": 6.279, "b": 14.773, "c": 8.06, "beta": 104.99}, "sites": [["Na", "4e", 0.2441, 0.2135, 0.072], ["Ba", "4e", 0.3275, 0.5806, 0.7241], ["Sb", "4e", 0.1259, 0.597, 0.1631], ["Se", "4e", 0.1981, 0.0448, 0.8587], ["Se", "4e", 0.2429, 0.7192, 0.3942], ["Se", "4e", 0.2964, 0.1193, 0.3925]], "relaxed_in": "r²SCAN+rVV10", "starting_structure": "a measured one from the Crystallography Open Database"}, "values": {"mean_charges_e": {"Na": 0.85, "Ba": 1.46, "Sb": 0.86, "Se": -1.06}, "mean_basin_volumes_Å3": {"Na": 10.6, "Ba": 27.3, "Sb": 27.5, "Se": 38.4}}, "ground_state": {"method": "r²SCAN+rVV10", "program": "our DFT code", "energy_above_hull_meV_per_atom": 0, "magnetic_order": "none"}, "run_times": {"this_property": ["Our DFT code, r²SCAN+rVV10 single point with Bader charges (24 atoms, 60 k-points): 34 s on 16 vCPUs (AMD EPYC)."]}}